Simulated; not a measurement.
{"formula": "CuMgF4", "space_group": "I4/mcm", "property": "refractive index and optical absorption", "method": {"name": "r²SCAN by independent particles, moved to HSE06's gap, without excitons, local fields, phonons or spin–orbit coupling", "program": "dft", "known_error": "We have no test on magnets, and in our tests on 54 other crystals with direct gaps over 1.2 eV, it missed the refractive index measured below the gap by 3% on average."}, "notes": ["The onsets share the error of HSE06's gap. In our tests on 44 magnetic insulators of 3d metals, HSE06 missed the measured gap, mostly an edge of absorption, by 0.7 eV on average, and was usually too wide.", "The remaining notes are on the crystal's structure and ground state.", "r²SCAN can choose the wrong magnetic order, or give one to a crystal that really has none."], "caution": "Some of these results are doubtful; see the notes after them.", "values": {"refractive_index_at_long_wavelengths": 1.49, "electronic_permittivity": 2.22, "refractive_index_at_589_nm": 1.5, "refractive_index_at_589_nm_by_polarisation": {"across c": 1.48, "along c": 1.53}, "birefringence_at_long_wavelengths": 0.044, "birefringence_at_589_nm": 0.048, "abbe_number": 77, "onset_of_direct_absorption_at_1_per_μm_eV": 5.94, "onset_above_band_gap_eV": 0.55, "onset_of_direct_absorption_at_10_per_μm_eV": 5.97, "direct_absorption_at_589_nm_per_μm": 0, "efficiency_of_an_ideal_solar_cell_0.5_μm_thick_by_direct_absorption_percent": 0.0}, "structure": {"cell": {"a": 5.015, "c": 9.913}, "sites": [["Cu", "4d", 0, 0.5, 0], ["Mg", "4a", 0, 0, 0.25], ["F", "16l", 0.1908, 0.6908, 0.1343]], "relaxed_in": "r²SCAN", "starting_structure": "a calculated one from the Materials Project"}, "ground_state": {"method": "r²SCAN", "program": "dft", "energy_above_hull_meV_per_atom": 77, "magnetic_order": "antiferromagnetic"}, "notes_on_the_results": {"notes": ["Every transition is moved up by 3.30 eV, which makes the least direct gap 5.42 eV, as in HSE06. The band gap in HSE06 is 5.40 eV, and without phonons nothing is absorbed between the two.", "The transition across r²SCAN's least direct gap is forbidden or nearly so: its Kane energy 2|p|²/m is under 0.01 eV. No transition at that point up to 3.0 eV higher has a mean Kane energy of 1 eV.", "Direct absorption that is under 1 per μm, but can still matter in a thick piece, begins at the least direct gap of 5.42 eV.", "Some polarisation reaches 1 per μm at 5.47 eV, but from 5.56 to 5.93 eV none does, and only at 5.94 eV do they all. By axis, it is first reached at 5.94 eV across c and 5.47 eV along c. In between, the strongest absorption falls back to 0.00 per μm, at 5.72 eV.", "Up to 12 eV, the mean ε₂, smoothed by 0.1 eV, has peaks of 0.87 at 6.0 eV, 1.4 at 8.2 eV, 1.1 at 9.4 eV and 0.72 at 10.8 eV.", "The shift exceeds the gap that it corrects, so the strength of the absorption near the edge is uncertain. Where that absorption is strong, the index is uncertain too, even at long wavelengths. In a magnet one shift for all transitions is crude, and those within an ion's own shell, which colour many such crystals, are missing.", "A weaker band lies below the main absorption, and the onset at 1 per μm may be either's.", "The remaining notes are on the crystal's structure and ground state.", "Without a U, the gap in r²SCAN of a compound with moments on an open d shell can be several times too narrow."]}, "run_times": {"this_property": ["HSE06 single point with band energies (24 atoms, 32 k-points, bands at 1 k-point, spin-polarised): 25 s on 16 vCPUs (AMD EPYC).", "r²SCAN single point with independent-particle optics (24 atoms, 144 k-points, 174 bands, k·p interpolation between the k-points, spin-polarised): 40 s on 16 vCPUs (AMD EPYC).", "r²SCAN single point with independent-particle optics (24 atoms, 144 k-points, 1 k-point for the optics, 32 empty bands, spin-polarised): 33 s on 16 vCPUs (AMD EPYC).", "Together these used 26 vCPU-minutes."]}}